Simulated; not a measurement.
{"formula": "Ba4Fe2WMoO12", "space_group": "C2", "property": "refractive index and optical absorption", "method": {"name": "r²SCAN+U by independent particles, moved to HSE06's gap, without excitons, local fields, phonons or spin–orbit coupling", "program": "dft", "known_error": "We have no test on magnets, and in our tests on 54 other crystals with direct gaps over 1.2 eV, it missed the refractive index measured below the gap by 3% on average."}, "notes": ["In a magnet one shift for all transitions is crude, and those within an ion's own shell, which colour many such crystals, are missing. If p, d or f levels of W form a band edge, spin–orbit coupling mixes them, which can brighten a weak or forbidden transition, though not one that parity forbids.", "The onsets share the error of HSE06's gap. In our tests on 44 magnetic insulators of 3d metals, HSE06 missed the measured gap, mostly an edge of absorption, by 0.7 eV on average, and was usually too wide.", "The remaining notes are on the crystal's structure and ground state.", "In our tests on oxides, the gap in r²SCAN with a U missed measured ones by 0.5 eV on average, and was about as often too wide as too narrow.", "r²SCAN+U can choose the wrong magnetic order, or give one to a crystal that really has none.", "With a U, an order of the d orbitals can distort a crystal far more than it really does."], "values": {"refractive_index_at_long_wavelengths": 2.35, "electronic_permittivity": 5.51, "refractive_index_at_589_nm": 2.44, "refractive_index_at_589_nm_by_polarisation": {"at 7° from c": 1.69, "along b": 2.44, "nearly perpendicular to the bc plane": 3.0}, "birefringence_at_long_wavelengths": 0.065, "birefringence_at_589_nm": 1.31, "abbe_number": null, "onset_of_direct_absorption_at_1_per_μm_eV": 1.78, "onset_above_band_gap_eV": 0.19, "onset_of_direct_absorption_at_10_per_μm_eV": 1.92, "direct_absorption_at_589_nm_per_μm": 15, "efficiency_of_an_ideal_solar_cell_0.5_μm_thick_by_direct_absorption_percent": 18.6}, "structure": {"cell": {"a": 10.036, "b": 5.736, "c": 10.038, "beta": 110.34}, "sites": [["Ba", "4c", 0.1253, 0, 0.3761], ["Ba", "4c", 0.1248, 0.4944, 0.874], ["Fe", "4c", 0.2499, 0.4974, 0.2505], ["W", "2a", 0, 0.9923, 0], ["Mo", "2b", 0, 0.5016, 0.5], ["O", "4c", 0.1164, 0.5069, 0.3829], ["O", "4c", 0.1167, 0.988, 0.8831], ["O", "4c", 0.1185, 0.2245, 0.1185], ["O", "4c", 0.1187, 0.2706, 0.6182], ["O", "4c", 0.1201, 0.747, 0.6195], ["O", "4c", 0.1199, 0.7485, 0.1195]], "relaxed_in": "r²SCAN+U (U = 2.5 eV on Fe, 3 eV on W and 2.7 eV on Mo)", "starting_structure": "a calculated one from the Alexandria database"}, "ground_state": {"method": "r²SCAN+U", "program": "dft", "energy_above_hull_meV_per_atom": 0, "magnetic_order": "antiferromagnetic"}, "notes_on_the_results": {"notes": ["Every transition is moved up by 0.35 eV, which makes the least direct gap 1.65 eV, as in HSE06. The band gap in HSE06 is 1.59 eV, and without phonons nothing is absorbed between the two. The calculated cell, of 40 atoms, is nearly 4 copies of a smaller one, whose bands it folds together, so the least direct gap here may be an indirect gap of that smaller cell.", "The transition across r²SCAN+U's least direct gap is forbidden or nearly so: its Kane energy 2|p|²/m is under 0.01 eV. The first transition at that point whose mean Kane energy is 1 eV or more lies 2.38 eV higher.", "The polarisations' onsets lie close together: their spread, from where one reaches 1 per μm to where all do, is 0.06 eV.", "Up to 9 eV, the mean ε₂, smoothed by 0.1 eV, has peaks of 3.3 at 2.1 eV, 1.1 at 3.1 eV, 6.1 at 4.7 eV and 5.9 at 5.6 eV.", "Light of 589 nm lies above the direct gap, so the index there is the real part of a complex one, which we haven't tested and which can change fast with the wavelength. The mean index doesn't rise from 656 nm to 486, where it is 2.79 and 2.36, so it has no Abbe number.", "Sunlight (AM1.5G) offers 25.9 mA/cm² above the band gap of 1.59 eV, of which a film 500 nm thick on a mirror, with no reflection at its front, absorbs 15.9 by direct transitions. With only the radiative loss of a perfect absorber with that gap, a film's efficiency would be 18.6%.", "The remaining notes are on the crystal's structure and ground state.", "The crystal's relaxation began in space group R-3m with 20 atoms in the primitive cell, and didn't keep that symmetry."]}, "run_times": {"this_property": ["HSE06 single point with band energies, 2 runs (40 atoms, 12 k-points, bands at 7 k-points, spin-polarised): 1.7 to 2.5 min each on 32 vCPUs (AMD EPYC).", "PBEsol+U single point, 2 runs (40 atoms, 9 k-points, spin-polarised): 34 to 38 s each on 4 vCPUs (AMD EPYC).", "PBEsol+U search for the lowest filling of the orbitals (40 atoms, 9 k-points, spin-polarised, light settings): 4.9 min on 4 vCPUs (AMD EPYC).", "r²SCAN+U single point with independent-particle optics (40 atoms, 80 k-points, 20-point k-mesh for the optics, 369 bands, k·p interpolation between the k-points, spin-polarised): 4.0 min on 16 vCPUs (AMD EPYC).", "r²SCAN+U single point with independent-particle optics (40 atoms, 80 k-points, 1 k-point for the optics, 131 empty bands, spin-polarised): 5.5 min on 16 vCPUs (AMD EPYC).", "Together these used 5.2 vCPU-hours."]}}